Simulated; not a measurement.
{"formula": "C10H11ClN2O2S", "space_group": "P-1", "property": "band gap under pressure", "method": {"name": "r²SCAN+rVV10, from cells of slightly less and more volume with the shape and atoms relaxed, at 0 K", "program": "dft", "known_error": "In our tests of r²SCAN on nine mostly stiff crystals without moments, the gap's dE/d ln V was on average 1.0 eV from the measured one and its dE/dP 7 meV per GPa, though a soft crystal's error per GPa can be many times that."}, "notes": ["Its molecules, chains or layers are only weakly bound to one another, so the modulus, and any slope per GPa, is rough.", "The remaining notes are on the crystal's structure and ground state.", "In a crystal of molecules, the gap in r²SCAN+rVV10 was typically 35 to 45% narrower than by G₀W₀ in our tests."], "caution": "Some of these results are doubtful; see the notes after them.", "values": {"gap_slope_with_pressure_meV_per_GPa": -75.1, "gap_slope_with_log_volume_eV": 0.86, "least_direct_gap_slope_with_log_volume_eV": 0.76, "hydrostatic_bulk_modulus_GPa": 11.4}, "structure": {"cell": {"a": 7.004, "b": 7.275, "c": 11.348, "alpha": 79.52, "beta": 79.02, "gamma": 80.97}, "sites": [["C", "2i", 0.076, 0.0471, 0.2764], ["C", "2i", 0.0966, 0.6313, 0.7091], ["C", "2i", 0.1989, 0.9818, 0.0657], ["C", "2i", 0.2116, 0.7859, 0.0815], ["C", "2i", 0.2766, 0.3483, 0.6564], ["C", "2i", 0.2807, 0.0802, 0.9548], ["C", "2i", 0.3125, 0.6889, 0.9893], ["C", "2i", 0.3527, 0.2628, 0.5429], ["C", "2i", 0.385, 0.9833, 0.8636], ["C", "2i", 0.4023, 0.788, 0.8823], ["H", "2i", 0.0467, 0.2263, 0.1244], ["H", "2i", 0.0599, 0.8478, 0.5687], ["H", "2i", 0.1427, 0.708, 0.1647], ["H", "2i", 0.1626, 0.2738, 0.7161], ["H", "2i", 0.2348, 0.2674, 0.4916], ["H", "2i", 0.2661, 0.2331, 0.9407], ["H", "2i", 0.3197, 0.5372, 0.0011], ["H", "2i", 0.3927, 0.3545, 0.7072], ["H", "2i", 0.4118, 0.1155, 0.5673], ["H", "2i", 0.4588, 0.0573, 0.78], ["H", "2i", 0.4704, 0.3354, 0.4856], ["O", "2i", 0.0693, 0.5627, 0.8165], ["O", "2i", 0.1918, 0.5408, 0.6193], ["N", "2i", 0.0325, 0.8138, 0.6617], ["N", "2i", 0.099, 0.0896, 0.1548], ["S", "2i", 0.1661, 0.848, 0.3587], ["Cl", "2i", 0.4605, 0.3327, 0.2311]], "relaxed_in": "r²SCAN+rVV10", "starting_structure": "a measured one from the Crystallography Open Database"}, "ground_state": {"method": "r²SCAN+rVV10", "program": "dft", "energy_above_hull_meV_per_atom": 226, "band_gap_eV": 3.15, "magnetic_order": "none"}, "notes_on_the_results": {"notes": ["With 2% less and more volume (steps of 0.02 in ln V), and the shape and atoms relaxed, the pressure changes by +0.25 and −0.21 GPa, which is a bulk modulus of 11.4 GPa. Each 1% of volume changes a by 0.40%, b by 0.48% and c by 0.19%, and the angles too.", "The r²SCAN+rVV10 gap changes by −18 meV when squeezed and by +17 meV when stretched, so dE/d ln V is 0.86 eV and dE/dP is −75.1 meV per GPa.", "The least direct gap changes by −16 meV when squeezed and by +15 meV when stretched, so its dE/d ln V is 0.76 eV and its dE/dP is −66.8 meV per GPa.", "A slope of under 1 eV in the volume is within the method's error, so even its sign is unsure.", "The remaining notes are on the crystal's structure and ground state.", "Its volume ends 8% smaller than in the measured structure from which it began. The calculation leaves out thermal and zero-point expansion."]}, "run_times": {"this_property": ["r²SCAN+rVV10 relaxation in a fixed cell, 11 runs (54 atoms, 84 k-points): from 35 s (1 step) to 3.1 min (8 steps) on 16 vCPUs (Intel Xeon), summing to 18 min.", "r²SCAN+rVV10 single point with band energies, 3 runs (54 atoms, bands at 64 k-points): from 35 s (24 k-points) to 48 s (18 k-points) on 16 vCPUs (Intel Xeon), summing to 2.1 min.", "Together these used 5.4 vCPU-hours."]}}